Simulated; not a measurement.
{"formula": "SnS", "space_group": "Pnma", "property": "point defect", "of": {"defect": "interstitial Sn"}, "method": {"name": "r²SCAN+rVV10 supercell at one k-point, searched from several starting structures in PBEsol, corrected for its size, and set against HSE06's band edges", "program": "VASP 6.6.1, with our DFT code for the band edges and the permittivity, and pydefect 0.10.1 for the correction", "known_error": "This sort of defect wasn't checked systematically, but donors' levels deeper than 0.1 eV were 0.4 eV from measured ones on average, and anion vacancies' 0.6 eV; formation energies were 0.5 eV off for Schottky and Frenkel pairs, nearly all in halides, and a like calculation of neutral oxygen vacancies was 0.8 eV off."}, "notes": ["Charges from +4 to −2 were calculated, in a supercell of 48 atoms whose images lie 9.7 Å apart. There, at one mean-value k-point, away from Γ, VASP relaxed 31 defect structures with PBEsol, and then, with r²SCAN+rVV10, the best at each charge that the defect held. A relaxation stops, often at its first step in the second functional, once it is predicted to gain under 4 meV more in the first or 8 meV in the second, and that gain is counted. One that runs out of steps may have up to 50 meV left. The size correction (after Kumagai and Oba) uses a static permittivity of 23 to 33 by axis."], "caution": "The crystal's structure or ground state is in some doubt; see the notes after the results.", "structure": {"cell": {"a": 11.176, "b": 3.956, "c": 4.444}, "sites": [["Sn", "4c", 0.1186, 0.25, 0.1289], ["S", "4c", 0.3501, 0.25, 0.0154]], "relaxed_in": "r²SCAN+rVV10", "starting_structure": "a measured one from the Crystallography Open Database"}, "values": {"host_band_gap_eV": 1.18, "stable_charges": [4, 3, 2, 0, -2], "transition_levels": [{"charges": "+4/+3", "above_valence_band_eV": 0.11, "below_conduction_band_eV": 1.07}, {"charges": "+3/+2", "above_valence_band_eV": 0.16, "below_conduction_band_eV": 1.02}, {"charges": "+2/0", "above_valence_band_eV": 0.74, "below_conduction_band_eV": 0.44}, {"charges": "0/-2", "above_valence_band_eV": 1.13, "below_conduction_band_eV": 0.05}], "formation_energy_with_fermi_level_at_valence_band_top_eV": {"+4": 1.07, "+3": 1.18, "+2": 1.33, "+1": 2.25, "0": 2.81, "-1": 4.17, "-2": 5.08}, "formation_energy_with_fermi_level_in_mid_gap_eV": 2.51, "growth_for_these_energies": {"favours_the_defect": "most", "chemical_potentials_from_elements_at_0_K_eV": {"Sn": 0.0}, "in_equilibrium_with": ["elemental Sn"]}, "opposite_growth": {"chemical_potentials_from_elements_at_0_K_eV": {"Sn": -0.52}, "in_equilibrium_with": ["solid Sn₂S₃ from the Materials Project"], "adds_to_formation_energy_eV": 0.52}, "unpaired_electrons": {"+4": 0, "+3": 1, "+2": 0, "0": 0, "-2": 0}, "capture_of_a_carrier": {"charge_before": 1, "captures": "electron", "zero_phonon_line_eV": 0.61, "relaxation_energy_eV": 0.39, "mean_phonon_energy_meV": 14, "huang_rhys_factor": 27.6, "classical_barrier_to_nonradiative_capture_eV": 0.03, "emission_peak_if_radiative_eV": null, "emission_width_at_300_K_eV": null}}, "ground_state": {"method": "r²SCAN+rVV10", "program": "our DFT code", "energy_above_hull_meV_per_atom": 0, "magnetic_order": "none"}, "notes_on_the_results": {"notes": ["Aligned by the mean electrostatic potential, HSE06's valence-band top lies 0.15 eV below r²SCAN+rVV10's, and its conduction-band bottom 0.05 eV above r²SCAN+rVV10's, whose gap is 0.98 eV with the supercell's settings. These values leave out spin–orbit coupling, which narrows the ground state's gap by 0.02 eV. Unless it is said below, a deep level stays put while those edges move, so its depth changes by that edge's shift.", "The level (+2/0) takes more than one electron at once (negative U), and there the charge +1 lies 0.17 eV higher. The level (0/−2) takes more than one electron at once (negative U), and there the charge −1 lies 0.22 eV higher.", "At a charge of +2, it has 3 S at 2.56 to 2.84 Å and 3 Sn at 2.88 to 2.98 Å, and one S atom has moved 0.8 Å away from it. At a charge of +3, with one unpaired electron and 42% of the atoms' spin on three Sn and one S, it has 3 S at 2.53 to 2.74 Å and 3 Sn at 2.84 to 2.97 Å, and one S atom has moved 0.8 Å away from it. At a charge of +4, it has 3 S at 2.48 to 2.68 Å and 2 Sn at 2.80 to 2.91 Å. At a charge of 0, it has 2 S at 2.59 to 2.74 Å and 3 Sn at 2.89 to 2.96 Å, and one Sn atom has moved 1.1 Å away from it. At a charge of −2, it has 1 S at 2.47 Å and 3 Sn at 2.88 Å, and one S atom has moved 2.3 Å away from it.", "At a charge of +1 the defect can capture an electron from the conduction-band bottom, which frees 0.61 eV. The atoms then move, by 7.9 amu^½ Å in mass-weighted distance, and give 0.39 eV to phonons, so the emission peaks at 0.22 eV. Of that relaxation, 0.07 eV is the correction for the cell's size, mostly for the ions' polarisation beyond it. The motion and its forces are only those within the cell. By the forces that set off that motion, the phonons' mean energy is 14 meV, and so the Huang–Rhys factor is 28. That makes the band 0.17 eV wide at half its height in the cold, and 0.34 eV at 300 K. The two states' parabolas cross 0.03 eV up, which is the classical barrier to capture without light. Any error in HSE06's gap passes into these energies. This capture is at the level (+1/0), 0.57 eV above the valence-band top and 0.61 eV below the conduction-band bottom. That isn't among the levels above, since the state at a charge of +1 misses being stable by 0.17 eV where it comes nearest. In that state, with one unpaired electron and 49% of the atoms' spin on three Sn and two S, it has 3 S at 2.53 to 3.07 Å and 3 Sn at 2.84 to 2.96 Å, and one Sn atom has moved 1.0 Å away from it. Stiff modes rule the phonons' mean energy, so the Huang–Rhys factor is a lower bound. By these energies so much of what the capture frees goes to phonons that it would hardly give light, so its peak and width are only for information. In our tests in GaN, this method's emission peaks were 0.15 to 0.9 eV too low.", "That near the valence-band top, and at so high a charge, (+4/+3) and (+3/+2) may not lie in the gap at all, given the error of the correction for the cell's size. That near the conduction-band bottom, and at so high a charge, (0/−2) may not lie in the gap at all, given the error of the correction for the cell's size.", "The size correction reaches 2.0 eV, so the energy at a charge of +4 is less sure. The level (+4/+3) lies inside r²SCAN's own valence band, and would leave the gap if it moved with that edge to HSE06's. The level (0/−2) lies inside r²SCAN's own conduction band, and would leave the gap if it moved with that edge to HSE06's. The charge +3 is stable by only 0.03 eV, which is within this method's error, so it may not be stable at all. Each charge's spin was chosen in PBEsol, at a k-point that splits degenerate levels, so a higher one may be the true one. At a charge of −2 it has pushed one S so far that it may have taken that atom's site, and left that atom as the interstitial. The two may then cost less apart. Only the nearest neighbours are listed, so longer bonds may be left out.", "The remaining notes are on the crystal's structure and ground state.", "At its size, the gap in r²SCAN+rVV10 is typically 20 to 40% too narrow, by our tests, and can be under half the real one."]}, "run_times": {"this_property": ["Our DFT code, r²SCAN single point, 2 runs (8 atoms): 4 s (50 k-points) and 9 s (210 k-points) on 4 vCPUs (Intel Xeon 6975P-C).", "Our DFT code, r²SCAN single point with band energies, 5 runs (8 atoms): from 5 s (50 k-points, bands at 6 k-points) to 11 s (50 k-points, bands at 35 k-points) on 4 vCPUs, summing to 38 s.", "Our DFT code, HSE06 single point with band energies (8 atoms, 72 k-points, bands at 8 k-points): 2.0 min on 16 vCPUs (AMD EPYC).", "Our DFT code, r²SCAN DFPT Γ-point phonons, permittivity and Born charges with their ground state (8 atoms, 120 k-points, 360-point k-mesh for the density and further k-points of its own for the field's response): 6.5 min on 4 vCPUs (Intel Xeon Platinum 8488C).", "pydefect, finite-size charge corrections, 31 runs: 2 to 3 s each on 4 vCPUs (AMD EPYC), summing to 67 s.", "Its runs, timed or not, include those on the perfect crystal, and any on an element, but not those behind its hull of competing phases."]}}